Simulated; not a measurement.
{"formula": "InIrF6", "space_group": "C2/m", "property": "refractive index and optical absorption", "method": {"name": "r²SCAN+rVV10 by independent particles, moved to HSE06's gap, without excitons, local fields, phonons or spin–orbit coupling", "program": "dft", "known_error": "In our tests on 54 crystals with direct gaps over 1.2 eV, it missed the refractive index measured below the gap by 3% on average, while Abbe numbers were about a quarter too high, and absorption near the edge was often only half the measured."}, "notes": ["Local fields would lower the index and the absorption most for light polarised perpendicular to its layers. In our tests on four layered semiconductors, that index less the one within the layers was 0.2 to 0.6 too high, so a large birefringence may be half the real one, and a small one many times too small or of the wrong sign. If p, d or f levels of Ir form a band edge, spin–orbit coupling mixes them, which can brighten a weak or forbidden transition, though not one that parity forbids, and can shrink the spread between polarisations.", "If this gap lies between the filled and the empty d levels of Ir, excitations within that shell can absorb light far below it.", "The onsets share the error of HSE06's gap. We have no test on such crystals, and in our tests on nine compounds of Pd, Pt or Ir without moments, none an oxide, fluoride or chloride, HSE06 missed the measured gap by 0.3 eV on average, either way.", "The remaining notes are on the crystal's structure and ground state.", "In our tests on compounds of Rh, Ir, Pd, Pt or Au with oxygen or a halogen, the gap in r²SCAN+rVV10 was typically 30 to 50% narrower than HSE06's, which may itself be too wide.", "With spin–orbit coupling a gap in r²SCAN+rVV10 is usually too narrow, so it needn't be nearer the real one than the gap without."], "caution": "Some of these results are doubtful; see the notes after them.", "structure": {"cell": {"a": 5.175, "b": 8.023, "c": 5.163, "beta": 102.35}, "sites": [["In", "2a", 0, 0, 0], ["Ir", "2d", 0, 0.5, 0.5], ["F", "4i", 0.2193, 0, 0.7115], ["F", "8j", 0.2213, 0.3426, 0.7598]], "relaxed_in": "r²SCAN+rVV10", "starting_structure": "a calculated one from the Alexandria database"}, "values": {"refractive_index_at_long_wavelengths": 1.67, "electronic_permittivity": 2.78, "refractive_index_at_589_nm": 1.69, "refractive_index_at_589_nm_by_polarisation": {"along b": 1.62, "at 37° from a": 1.68, "at 49° from c": 1.78}, "birefringence_at_long_wavelengths": 0.145, "birefringence_at_589_nm": 0.166, "abbe_number": 35, "onset_of_direct_absorption_at_1_per_μm_eV": 3.9, "onset_above_band_gap_eV": 0.35, "onset_of_direct_absorption_at_10_per_μm_eV": 4.27, "direct_absorption_at_589_nm_per_μm": 0, "efficiency_of_an_ideal_solar_cell_0.5_μm_thick_by_direct_absorption_percent": 0.2}, "ground_state": {"method": "r²SCAN+rVV10", "program": "dft", "energy_above_hull_meV_per_atom": 77, "magnetic_order": "none"}, "notes_on_the_results": {"notes": ["Every transition is moved up by 1.45 eV, which makes the least direct gap 3.56 eV, as in HSE06. That is also its band gap.", "The transition across r²SCAN+rVV10's least direct gap, at Γ, is forbidden or nearly so: its Kane energy 2|p|²/m is under 0.01 eV. No transition at that point up to 3.0 eV higher has a mean Kane energy of 1 eV.", "Direct absorption that is under 1 per μm, but can still matter in a thick piece, begins at the least direct gap of 3.56 eV.", "Some polarisation reaches 1 per μm at 3.81 eV, and at 4.07 eV all of them do, a spread of 0.26 eV. The first polarisation lies along b and the last at 24° from a, 90° apart. In between, the strongest absorption falls back to 1.5 per μm, at 4.00 eV.", "Up to 11 eV, the mean ε₂, smoothed by 0.1 eV, has peaks of 1.3 at 4.4 eV, 0.29 at 5.9 eV and 4.3 at 9.3 eV.", "Spin–orbit coupling, which is left out, narrows the least direct gap by 0.30 eV, and may move the onsets by as much."]}, "run_times": {"this_property": ["HSE06 single point with band energies (8 atoms, 100 k-points, bands at 5 k-points): 10 s on 16 vCPUs (AMD EPYC).", "r²SCAN+rVV10 single point with independent-particle optics (8 atoms, 180 k-points, 45-point k-mesh for the optics, 65 bands, k·p interpolation between the k-points): 33 s on 4 vCPUs (AMD EPYC).", "r²SCAN+rVV10 single point with independent-particle optics (8 atoms, 180 k-points, 1 k-point for the optics, 17 empty bands): 17 s on 4 vCPUs (AMD EPYC).", "Together these used 6.0 vCPU-minutes."]}}